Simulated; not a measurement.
{"formula": "BaPd2As2", "space_group": "I4/mmm", "property": "the elastic constants, and the bulk, shear and Young's moduli, in a hybrid", "method": {"name": "small strains in a hybrid, starting from the crystal as relaxed in HSEsol", "program": "dft", "run_in": "HSEsol", "as_run": ["There are no elastic constants in HSEsol. A strained cell's energy doesn't fit a stress that is linear in the strain, as happens near an instability. That was in r²SCAN at HSEsol's lattice, where the cells are first relaxed, so none was run in HSEsol."], "in_general": "The crystal is strained slightly along each independent direction, in the hybrid that relaxed it and its own magnetic order. Each cell's atoms are relaxed on a coarse k-mesh, and r²SCAN's change of stress on a fine one corrects for that, except in a magnetic or correlated insulator, or where a strain nearly closes r²SCAN's gap. The moduli are Hill's means at 0 K. The DFT code relaxes the crystal and each strained cell's atoms, and gives the stresses. Our own scripts combine them and fit the constants."}, "structure": {"cell": {"a": 4.453, "c": 10.205}, "sites": [["Ba", "2a", 0, 0, 0], ["Pd", "4d", 0, 0.5, 0.25], ["As", "4e", 0, 0, 0.3737]], "relaxed_in": "HSEsol", "starting_structure": "a calculated one from the Materials Project"}, "values": {"bulk_modulus_in_GPa": null, "shear_modulus_in_GPa": null, "Young's_modulus_in_GPa": null}, "notes_on_the_results": {"notes": ["There are no elastic constants in HSEsol. A strained cell's energy doesn't fit a stress that is linear in the strain, as happens near an instability. That was in r²SCAN at HSEsol's lattice, where the cells are first relaxed, so none was run in HSEsol."]}, "run_times": {"this_calculation": ["r²SCAN relaxation in a fixed cell for the elastic constants, 5 runs (5 atoms, 15×15×15 k-mesh): from 50 s (3 steps) to 6.0 min (7 steps) on 16 vCPUs (Intel Xeon), summing to 14 min."]}}